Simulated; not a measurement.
{"formula": "CuInZrS3", "space_group": "P2_1/m", "property": "electric field gradients and quadrupole couplings", "method": {"name": "r²SCAN", "program": "dft", "known_error": "In our tests on 74 crystals, 83 quadrupole couplings of various elements lay typically 10% from the measured ones, and within 25% four times in five, though small ones can be far off."}, "notes": ["The gradients are for atoms at rest. Vzz is the tensor's principal value of largest size. A coupling is the size of eQVzz/h, for the isotope's tabulated quadrupole moment Q (Stone, IAEA, INDC(NDS)-0833, 2021). A site's number counts its element's sites in the structure's order.", "Spin–orbit coupling is left out, which can move the gradients at and beside In. In our tests it moved some heavy elements' by next to nothing, and Bi's in Bi₂Se₃ by over half.", "The remaining notes are on the crystal's structure and ground state.", "r²SCAN puts Cu's and Ag's filled d levels too high, so such a compound's gap is typically 0.6 to 1.1 eV too narrow, and can close."], "structure": {"cell": {"a": 7.804, "b": 3.725, "c": 9.836, "beta": 112.27}, "sites": [["Cu", "2e", 0.0765, 0.25, 0.1023], ["In", "2e", 0.2819, 0.25, 0.8049], ["Zr", "2e", 0.6973, 0.25, 0.6631], ["S", "2e", 0.0774, 0.25, 0.3362], ["S", "2e", 0.5534, 0.25, 0.3725], ["S", "2e", 0.7623, 0.25, 0.9333]], "relaxed_in": "r²SCAN", "starting_structure": "a calculated one from the Open Quantum Materials Database"}, "values": {"sites": {"Cu": {"Vzz_1e21_V_per_m2": 1.76, "asymmetry": 0.11, "Vzz_axis": "at 27° to its shortest bond (to S)", "isotope": "63Cu", "quadrupole_coupling_size_MHz": 9.37, "highest_NQR_line_MHz": 4.7}, "In": {"Vzz_1e21_V_per_m2": 2.38, "asymmetry": 0.63, "isotope": "115In", "quadrupole_coupling_size_MHz": 44.5, "highest_NQR_line_MHz": 7.17}, "Zr": {"Vzz_1e21_V_per_m2": -2.57, "asymmetry": 0.68, "isotope": "91Zr", "quadrupole_coupling_size_MHz": 11.0, "highest_NQR_line_MHz": 3.06}, "S1": {"Vzz_1e21_V_per_m2": 3.56, "asymmetry": 0.22, "isotope": "33S", "quadrupole_coupling_size_MHz": 5.98, "highest_NQR_line_MHz": 3.01}, "S2": {"Vzz_1e21_V_per_m2": -2.03, "asymmetry": 0.28, "isotope": "33S", "quadrupole_coupling_size_MHz": 3.4, "highest_NQR_line_MHz": 1.72}, "S3": {"Vzz_1e21_V_per_m2": -3.93, "asymmetry": 0.73, "isotope": "33S", "quadrupole_coupling_size_MHz": 6.59, "highest_NQR_line_MHz": 3.57}}}, "ground_state": {"method": "r²SCAN", "program": "dft", "energy_above_hull_meV_per_atom": 49, "magnetic_order": "none"}, "notes_on_the_results": {"notes": ["By Löwdin's projections, Cu's d orbitals hold 9.73 electrons, and dxy + dx²−y² − (dxz + dyz)/2 − dz² is +0.04, with z along the axis of Vzz. These counts move charge from anions to cations, so they compare only between sites with like neighbours, and to about 0.03 electron. A positive imbalance makes Vzz more positive, but uneven p orbitals, which aren't counted, often outweigh it."]}, "run_times": {"this_property": ["r²SCAN single point with electric field gradients (12 atoms, 144 k-points): 26 s on 4 vCPUs (AMD EPYC).", "r²SCAN single point (12 atoms, 144 k-points): 32 s on 4 vCPUs (AMD EPYC).", "Together these used 3.9 vCPU-minutes."]}}